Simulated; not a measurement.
{"step": "SiHCl3* → SiCl3* + H*", "covered_by": "Si*, 21 in the cell, or 16.9 a nm²", "face": "tetragonal MoSi₂(112)", "about": "Part of a network of reactions for the thermal atomic layer deposition of MoSi2 on itself. The slab was cut from the crystal at rev-vdW-DF2's lattice (a = 3.215, c = 7.867 Å), and is 8.3 Å thick, with its lowest 57% of atoms held and Si outermost. In rev-vdW-DF2 it had the lowest surface energy of 19 endings of 9 low-index faces that aren't polar, each in its smallest cell, at chemical potentials midway between those of the film's equilibria with its two neighbouring solids. In rev-vdW-DF2's tests of this slab with Cl, CO and an adatom, a finer k-mesh than the energies' moved an energy of adsorption by up to 0.02 eV (1.8%), a wider cell (where the site was the same) by 0.03 eV (2.3%), and more held layers by 0.09 eV (7.4%), where the percentages are of those energies' mean size. Its outer atoms shift off their symmetric places, in patterns that lie within 0.02 eV a cell of one another. The film is taken to be this form of the crystal, though it may grow in another, or be amorphous.", "method": "Plane-wave PAW DFT in our DFT code. rev-vdW-DF2 made the structures and vibrations, from starts that learned potentials proposed, and r²SCAN+rVV10, optB88-vdW and RPBE are single points on those structures. optB88-vdW is close kin to rev-vdW-DF2, so their agreement shows little. RPBE has no dispersion, so it binds large fragments too weakly, to the slab and to each other. A star marks what is adsorbed. Energies are electronic, with no zero-point energy unless they say so. PET-MAD ran with D3 dispersion. The slab is Mo24Si60, with its lowest 48 atoms held, in a cell of 1.24 nm² by 30 Å, with a dipole correction. Its k-mesh is 2×2 shifted for structures and 3×3 for energies, which are extrapolated from a Gaussian smearing of 0.2 eV. Each energy had a search for lower electronic states. rev-vdW-DF2's also tested for a magnet, and the other methods have spin only where it found one. In a bond or a structure the slab's atoms are marked (s) and the layer's (l), and z is from the slab's highest atom under the layer alone. Atoms count as bonded within 1.22 times the sum of their covalent radii plus 0.1 Å, and hollows of different stacking aren't told apart. Wavenumbers are with the slab held still, so by the reduced mass the stretch of a bond to one of its atoms is too low, by up to about half where that atom is much the lighter. The layer is held still too, so the stretch of a heavy atom's bond to one of its light atoms can be several times too low. The layer serves as the surface. Its atoms stay near their places in the lowest arrangement found in which all touch the slab, and none of the slab's moves by over about 1.8 Å. Each energy is taken against that layer alone. Whatever the equation names is added to the whole layer. Whether such a layer would form, or last at a process's temperature, isn't tested here. Each reactant and product is at its lowest found, in a cell of its own with the whole layer. But SiHCl3* was sought by landing the free molecule, so a lower form may lie behind a barrier. A path may pass through such a form, and the values still count from the given one.", "the_layer_alone_in_rev-vdW-DF2": {"copies_by_their_bonds": {"Si to 1 Si": 10, "Si to 1 Mo and 2 Si": 5, "Si to 1 Mo and 3 Si": 2, "no bond to the slab": 2, "Si to 1 Mo and 1 Si": 1, "Si to 1 Mo and 4 Si": 1}, "contacts_of_bonding_length_between_copies": {"Si–Si": 33}, "it_rebuilds_the_face": "It moves atoms of the slab by up to about 1.6 Å."}, "search": "The learned potential PET-MAD began 18 scans and 40 guesses with the bonds half made, and refined the lowest. DFT tried 3 of its lowest paths, and a lower one may exist. Moves between sites are taken to be faster than the step.", "known_errors": ["Against 15 barriers of small molecules on Ru, Rh, Ir and NiAl, derived from measurements (three are those of functionals that match molecular beams, one of them RPBE), the mean absolute error was 0.41 eV (46% of the mean size) in rev-vdW-DF2, 0.50 (55%) in r²SCAN+rVV10, 0.35 (39%) in optB88-vdW and 0.16 (18%) in RPBE. On average rev-vdW-DF2 put the 7 from the gas 0.56 eV (77%) too low, the 5 splittings on the surface 0.29 eV (31%) too low and the 3 recombinations 0.28 eV (22%) too high. In rev-vdW-DF2, 29 differences between them of over 0.2 eV (0.87 on average) were 58% off, and 86% had the right sign. So rev-vdW-DF2 missed our pass mark (0.2 eV and 25%, with differences under 50% off and 85% right in sign). RPBE met it. Trends between faces are barely tested. No measured case had a halogen, a precursor or a large ligand, or was on Mo or a silicide.", "That check is of clean faces. Among spectators only two values were checked, water's binding among O on Ru and CO's barrier to burning among O on Rh (with 0.44 of a layer, against the measured 0.5), and the mean absolute error was 0.18 eV (20% of the mean size) in rev-vdW-DF2, 0.33 (37%) in r²SCAN+rVV10, 0.18 (21%) in optB88-vdW and 0.27 (30%) in RPBE. These are too few for a pass.", "A lower arrangement may exist. A fragment that is no step's reactant has seldom had such a start.", "Of 161 random states and tops on covered faces, a search twice as long from another seed found one lower by over 0.1 eV for 29 (18%), by 1.12 eV at most, and only a higher one for 25. It found one for 1 of the 2 that had none.", "In 14 random cases with no spin in the narrower cells, VASP's r²SCAN+rVV10 gave the saddles' heights over their two ends within 0.008 eV of this program's on average (1.0% of their mean size), and 0.04 eV at worst."], "outcome": "The top is a saddle that was converged on DFT's forces, with a negative curvature along its mode. DFT relaxations from its two sides gave the structures before and after it. Those could stop at 0.05 eV/Å, so either may be a shelf and no true minimum.", "top_above_the_reactants_eV": {"covered": {"rev-vdW-DF2": 0.36, "r²SCAN+rVV10": 0.51, "optB88-vdW": 0.36, "RPBE": 0.55, "range": "0.19 eV, 43% of their mean size (0.15 eV without RPBE)"}, "clean": {"rev-vdW-DF2": 0.5, "r²SCAN+rVV10": 0.59, "optB88-vdW": 0.55, "RPBE": 0.67}}, "top_above_the_free_molecule_eV": {"covered": {"rev-vdW-DF2": -0.09, "r²SCAN+rVV10": 0.04, "optB88-vdW": -0.18, "RPBE": 0.85, "range": "1.03 eV, 355% of their mean size (0.22 eV without RPBE)", "signs": "differ"}, "clean": {"rev-vdW-DF2": 0.1, "r²SCAN+rVV10": 0.18, "optB88-vdW": 0.05, "RPBE": 0.9}}, "rise_of_the_top_from_the_clean_face_eV": {"rev-vdW-DF2": -0.19, "r²SCAN+rVV10": -0.14, "optB88-vdW": -0.23, "RPBE": -0.05, "range": "0.18 eV, 118% of their mean size (0.09 eV without RPBE)", "signs": "agree"}, "rates": {"about": "By transition-state theory, at kT/h over the highest in free energy of the top and the two sides, with no tunnelling, diffusion or count of equivalent paths. Where two fragments meet, a constant is per site, and is to be multiplied by both coverages. The adsorbate's atoms vibrate harmonically on a rigid slab, with imaginary modes and those under 50 cm⁻¹ raised to that, which understates the entropy of what is loosely bound. They leave out the layer's own vibrations and the entropy of its arrangements. The products apart have no energy here, so no rise to them is counted.", "°C": [200, 300, 400], "forward": {"rev-vdW-DF2_zero_point_change_to_the_top_eV": -0.08, "rev-vdW-DF2_prefactor_over_the_top_at_300_°C_per_s": "1.9e+12", "log10_rate_constant_per_s": {"rev-vdW-DF2": [9.2, 9.8, 10.2], "r²SCAN+rVV10": [7.6, 8.5, 9.1], "optB88-vdW": [9.2, 9.8, 10.2], "RPBE": [7.2, 8.1, 8.8], "range": [2.0, 1.7, 1.4], "range_without_RPBE": [1.6, 1.3, 1.1]}}, "from_the_gas": {"about": "Of an ideal gas that is trapped at every collision, and then either leaves or takes this step, on 15 sites a nm².", "collisions_per_site_and_s_at_10_Pa": [6900.0, 6300.0, 5800.0], "log10_chance_per_collision": {"rev-vdW-DF2": [-2.5, -2.5, -2.5], "r²SCAN+rVV10": [-3.8, -3.7, -3.5], "optB88-vdW": [-1.5, -1.7, -1.8], "RPBE": [-12.4, -10.8, -9.5], "range": [10.9, 9.1, 7.7], "range_without_RPBE": [2.3, 2.0, 1.7]}}}, "in_rev-vdW-DF2": {"apart": {"SiHCl3*": "no bond to the slab", "H*": "H to 1 Si"}, "along_the_path": {"before": {"eV_against_the_top_on_the_structures_mesh": -0.36, "parting_Si2–H3_Å": 1.48, "bonded": "no bond to the slab"}, "top": {"eV_against_the_top_on_the_structures_mesh": 0.0, "parting_Si2–H3_Å": 1.58, "bonded": "no bond to the slab"}, "after": {"eV_against_the_top_on_the_structures_mesh": -1.18, "parting_Si2–H3_Å": 2.33, "bonded": "Si to 1 Si; H to 1 Si"}}, "at_the_top": {"bonds_to_the_slab_Å": "none, and the nearest contact is 2.06 Å", "own_bonds_Å": {"Cl1–Si2": 2.07, "Si2–H3": 1.58, "Si2–Cl4": 2.08, "Si2–Cl5": 2.06}, "bader_charge_e": -0.24, "bader_charges_e": {"Cl1": -0.74, "Si2": 2.52, "H3": -0.56, "Cl4": -0.73, "Cl5": -0.73}, "work_function_eV": {"the_layer_alone": 4.59, "with_it": 4.82}, "wavenumbers_cm-1": "377i 24 33 40 69 89 104 169 172 268 500 520 540 793 1525", "structure_Å": "Cl1 0.00 0.00 4.90; Si2 1.32 1.44 4.23; H3 0.79 1.62 2.75; Cl4 3.15 0.96 5.09; Cl5 0.84 3.29 5.00"}}, "notes": ["SiHCl3* is taken as it lands from the gas, with no full bond from its Si to the slab. A form with one may be much lower, and may be the one in which it lands on another face.", "In RPBE the reactant lies above the free molecule at this structure, so barriers and rates from that state mean little there."], "doubts": ["Some of these results are doubtful; see the notes after them."], "notes_on_the_results": {"doubts": ["SiHCl3* moves distant atoms of the slab or the layer by up to 0.58 Å, so its energy may include a change of the face itself.", "H* moves distant atoms of the slab or the layer by up to 0.57 Å, so its energy may include a change of the face itself.", "The top moves distant atoms of the slab or the layer by up to 0.75 Å, so its energy may include a change of the face itself.", "The top is taken against the reactant's rearranged layer too."]}, "run_times": ["a search for a fragment's layers with the learned potential PET-MAD (113 atoms): 2,237 s on 16 vCPUs (AMD EPYC).", "anneals by molecular dynamics, and relaxations with a learned potential, and not DFT (105 atoms): 147 s on one shared H100.", "relaxations with a learned potential, and not DFT (105 atoms): 1 s on one shared H100.", "rev-vdW-DF2 relaxation of a slab in our DFT code, 5 runs (105 atoms): 83 to 215 s each on 16 vCPUs (AMD EPYC, Intel Xeon).", "rev-vdW-DF2 single point on a slab in our DFT code, with a search for lower electronic states, 6 runs (105 to 110 atoms): 24 to 846 s each on 16 vCPUs (AMD EPYC, Intel Xeon).", "a search for a fragment's poses with the learned potential PET-MAD (110 atoms): 701 s on 16 vCPUs (AMD EPYC).", "a search for a step's saddles with the learned potential PET-MAD (110 atoms): 2,075 s on 16 vCPUs (Intel Xeon).", "rev-vdW-DF2 search for a saddle and its ends in our DFT code, with the learned potential PET-MAD choosing the steps (110 atoms): 3,226 s on 16 vCPUs (Intel Xeon).", "r²SCAN+rVV10 single point on a slab in our DFT code, with a search for lower electronic states, 3 runs (105 to 110 atoms): 150 to 295 s each on 16 vCPUs (AMD EPYC, Intel Xeon).", "optB88-vdW single point on a slab in our DFT code, with a search for lower electronic states, 3 runs (105 to 110 atoms): 49 to 91 s each on 16 vCPUs (AMD EPYC, Intel Xeon).", "RPBE single point on a slab in our DFT code, with a search for lower electronic states, 3 runs (105 to 110 atoms): 73 to 120 s each on 16 vCPUs (Intel Xeon).", "rev-vdW-DF2 force constants of an adsorbate by finite differences in our DFT code (110 atoms): 927 s on 16 vCPUs (Intel Xeon)."]}